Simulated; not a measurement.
{"subject": "Diffusion of one Cu adatom on Ta(110) with Ti in a quarter of its top layer", "series": ["Adatoms on Ta(110) with Ti in a quarter of its top layer, in which the adatom changes", "Cu adatoms on Ta(110), with a solute in a quarter of its top layer, in which the solute changes"], "substrate": "The cell has Ta₆₀Ti₄ and one adatom, in 11.37 × 11.37 Å at 109°, and is 22.4 Å high. It was cut from the bcc crystal (a = 3.281 Å in PBEsol), with close-packed rows along x, and its lowest 32 atoms are held. The added element's arrangement is a chosen model, p(2×2), and wasn't compared with others, such as mixed, clustered or misfitted ones. The clean slab was relaxed in each semilocal method, also from one random shake, which found nothing lower by over 0.02 eV. No other reconstruction was tried, whatever the real face does.", "method": {"PBEsol": "Plane-wave PAW in the DFT code, with a cutoff of 420 eV (the middle of a smooth one), 3 × 3 k-points centred on Γ, Gaussian smearing of 0.15 eV extrapolated to zero, and a dipole correction. Sites and saddles were run without spin, unless a test of each found a lower magnetic state. Each site and saddle is converged to 0.03 eV/Å on DFT's own forces, and each saddle's DFT curvature along its path is negative or nearly zero, unless a doubt says otherwise. Forces had an SCF tolerance of 1e-6 eV an atom, which is looser than the default. Each energy had the default, and the program's search for lower electronic states. In a magnetic slab that search keeps the order of the slab's moments.", "r²SCAN+rVV10": "Converged in the same way at its own lattice constant (+0.4%), with a cutoff of 450 eV. Its points began at PBEsol's, and it had no search of its own for other sites or paths.", "RPBE": "Converged in the same way at its own lattice constant (+1.8%), with a cutoff of 420 eV. Its points began at PBEsol's, and it had no search of its own for other sites or paths.", "search": "The learned potential PET-MAD-S v1.6.0 and then PET-OMAD-S v1.0.0, corrected to this case's 20 PBEsol points, proposed the structures. From 13 unlike places it found 2 sites and traced 4 paths between sites, and 5 exchanges with one surface atom, of which DFT followed the lowest if it came within about 0.6 eV of the hops. Every energy here is DFT's, but which sites a saddle joins, and the stability of each point in other directions, rest on that corrected potential. An exchange that DFT didn't follow can still end far below the adatom's lowest site.", "left_out": "The energies have no zero-point or thermal part, and no spin–orbit coupling. The cell is neutral, and the surface has no defects but those named."}, "known_errors": ["No measurement on a strained, capped, alloyed or partly covered metal was compared. Against 87 measured barriers on flat faces, mostly of metals, r²SCAN+rVV10's median error is 26% (0.08 eV), more often too high than too low, which misses our mark of 20%. Between cases that share an adatom or a substrate and differ by over 0.1 eV, it has the right order in 169 of 186 pairs, with a mean error of 47% of the mean difference. The measurements have errors too, and those of different laboratories sometimes differ severalfold. On the 67 that all three have, the median errors are 25% in r²SCAN+rVV10, 26% in PBEsol and 19% in RPBE.", "Against 26 measured adsorption energies of metal atoms, nearly all on metals, r²SCAN+rVV10's median error is 26% (0.53 eV; always guessing the measured median gives 15%), and it binds too strongly in 21. That misses our mark of 10%.", "A harder search from other starts, begun on another potential, was made for 24 random cases of this sort. It changed none of 31 barriers by over 0.03 eV, and 2 more had a value in only one of the searches. Rearranged structures are only met by chance, and it met one over 0.1 eV below the usual search's lowest in 1 of those cases. In one its lowest site was 1.6 eV (20%) higher.", "In 15 random cases on flat metals, two more layers with a finer k-mesh and more vacuum changed barriers by a mean of 0.01 eV (2% of their mean size) and at most 0.03 eV, and adsorption energies by a mean of 0.04 eV (1% or less of their mean size) and at most 0.14 eV. In 1 case the larger cell gave no barrier. In one more the two cells' lowest sites were unlike structures, 2.8 eV apart.", "In 11 random cases on flat metals, a wider cell changed barriers by a mean of 0.01 eV (3% of their mean size) and at most 0.07 eV, and adsorption energies by a mean of 0.04 eV (1% of their mean size) and at most 0.11 eV. In one more the two cells' lowest sites were unlike structures, 1.1 eV apart."], "meanings": "An adsorption energy is from the clean slab and the free atom, and is negative where the atom binds. A barrier for hopping is the highest saddle on the lowest route that was found from the adatom's lowest site to a copy of it, less that site's energy. A structure counts as rearranged, and not as a site, if an atom of the slab has left its place, or if the adatom lies over 2 Å below where it would touch the slab from above (by covalent radii).", "doubts": ["Some of these results are doubtful; see the notes after them."], "energies_eV": {"barrier for hopping, in the easiest direction": {"PBEsol": 0.359, "r²SCAN+rVV10": 0.393, "RPBE": 0.323}, "adsorption energy": {"PBEsol": -4.032, "r²SCAN+rVV10": -4.105, "RPBE": -3.3}}, "agreement_between_methods": ["The barrier for hopping spans 0.070 eV among these 3 methods, or 20% of their mean size.", "The adsorption energy spans 0.805 eV among these 3 methods, or 21% of their mean size.", "They agree on the sign of each energy that more than one of them gives."], "rates_per_second": {"about": "At 25, 100, 250 and 400 °C, for crossing one copy of that saddle from the site that its barrier counts from, by transition-state theory with no tunnelling or recrossing. Every method takes PBEsol's prefactors, which treat the adatom alone, on a held slab, as a quantum harmonic oscillator. The prefactors haven't been checked against measurements, and an error of 0.1 eV in a barrier changes a rate 49-fold at 25 °C and 5.6-fold at 400 °C.", "hopping, in the easiest direction": {"prefactor": "1.7e12, 1.7e12, 1.7e12, 1.7e12 (from vibrations of 1.6, 3.6 and 5.2 THz at the site, and 3.3 and 5.4 THz across the saddle)", "PBEsol": "1.4e6, 2.3e7, 5.8e8, 3.4e9", "r²SCAN+rVV10": "3.8e5, 8.2e6, 2.7e8, 1.9e9", "RPBE": "5.8e6, 7.2e7, 1.3e9, 6.3e9", "fastest_over_slowest": "15, 8.8, 4.7, 3.3"}}, "routes_in_PBEsol": {"barrier for hopping, in the easiest direction": "Routes of this height span the whole plane. On the corrected potential one of them has 2 moves, of 2.7 and 3.0 Å, and advances by (-5.7, 0.0) Å."}, "sites_and_saddles_in_PBEsol": {"lowest site": {"place": "0.2 Å from a long bridge (the lattice's own site)", "nearest_neighbours_A": "2 Ta at 2.56, 1 Ta at 2.77", "height_over_the_clean_slab's_outermost_atom_A": 1.86, "most_displaced_atom_of_the_slab": "Ta, by 0.10 Å", "adatom's_Bader_charge_e": -0.46, "adatom's_Hirshfeld_moment_muB": 0.0, "change_in_the_work_function_eV": -0.14, "atoms_around_the_adatom_A": "Cu 0.00 0.00 0.00; Ta -0.84 -1.54 -1.87; Ta 1.17 1.30 -1.87; Ta -1.70 1.20 -1.83; Ti 1.99 -1.41 -1.81; Ta 0.16 -0.12 -4.05"}, "saddle of the hop": {"energy_over_the_lowest_site_eV": 0.359, "place": "a short bridge", "nearest_neighbours_A": "1 Ti at 2.44, 1 Ta at 2.50", "height_over_the_clean_slab's_outermost_atom_A": 1.91, "most_displaced_atom_of_the_slab": "Ta, by 0.13 Å", "adatom's_Bader_charge_e": -0.45, "adatom's_Hirshfeld_moment_muB": 0.0, "change_in_the_work_function_eV": -0.17, "adatom's_rough_share_of_the_motion_along_the_path": 0.96, "atoms_around_the_adatom_A": "Cu 0.00 0.00 0.00; Ti 1.43 -0.02 -1.98; Ta -1.55 0.02 -1.96; Ta 0.39 2.59 -1.84; Ta -0.51 -2.60 -1.83; Ta 2.32 -2.70 -1.91; Ta -2.45 2.72 -1.89"}, "other site 1": {"energy_over_the_lowest_site_eV": 0.049, "place": "a long bridge (the lattice's own site)", "nearest_neighbours_A": "1 Ti at 2.51, 1 Ta at 2.55, 2 Ta at 2.87", "height_over_the_clean_slab's_outermost_atom_A": 1.82, "most_displaced_atom_of_the_slab": "Ti, by 0.11 Å", "adatom's_Bader_charge_e": -0.47, "adatom's_Hirshfeld_moment_muB": 0.0, "change_in_the_work_function_eV": -0.14, "atoms_around_the_adatom_A": "Cu 0.00 0.00 0.00; Ti 0.97 1.37 -1.86; Ta -1.03 -1.47 -1.81; Ta -1.85 1.26 -1.80; Ta 1.80 -1.33 -1.80; Ta -0.04 -0.06 -4.02"}}, "clean_surface": {"work_function_eV": {"PBEsol": 4.75, "r²SCAN+rVV10": 4.79, "RPBE": 4.51}, "top_layer's_d_band_centre_from_the_Fermi_level_eV": {"PBEsol": {"Ta": 1.14, "Ti": 1.35}}, "largest_Hirshfeld_moment_of_an_atom_muB": {"PBEsol": 0.0, "r²SCAN+rVV10": 1.17, "RPBE": 0.0}}, "free_atom": {"moment_muB": {"PBEsol": 1.0, "r²SCAN+rVV10": 1.0, "RPBE": 1.0}}, "notes_on_the_results": {"doubts": ["The clean slab is magnetic in r²SCAN+rVV10 (up to 1.17 μB on an atom), but not in PBEsol and RPBE. That magnetism may be an error of the functional, which its values then carry."]}, "run_times": ["r²SCAN+rVV10 relaxation of a bulk metal in the DFT code (1 atoms): 12 s on 8 vCPUs (AMD EPYC).", "r²SCAN+rVV10 relaxation of a clean slab (64 atoms): 2,977 s on 16 vCPUs (AMD EPYC).", "PBEsol relaxation of a bulk metal in the DFT code (1 atoms): 8 s on 8 vCPUs (AMD EPYC).", "PBEsol relaxation of a clean slab, 2 runs (64 atoms): 382 to 608 s each on 16 vCPUs (AMD EPYC, Intel Xeon).", "search for sites and paths on the learned potential PET-MAD-S v1.6.0 (65 atoms): 372 s on 8 vCPUs (AMD EPYC).", "PBEsol single points that steer the search in the DFT code, 4 runs (65 atoms): 80 to 385 s each on 16 vCPUs (AMD EPYC, Intel Xeon).", "search for sites and paths on the learned potential PET-OMAD-S v1.0.0, corrected to the DFT points so far, 3 runs (65 atoms): 216 to 430 s each on 8 vCPUs (AMD EPYC).", "PBEsol points that settle a minimum, and its search for lower states, in the DFT code, 2 runs (65 atoms): 464 to 906 s each on 16 vCPUs (AMD EPYC 9R45, Intel Xeon).", "PBEsol points that settle a saddle, and its search for lower states, in the DFT code, 2 runs (65 atoms): 624 to 1,198 s each on 16 vCPUs (AMD EPYC, Intel Xeon).", "PBEsol single point of a clean slab, with the search for lower states, in the DFT code (64 atoms): 521 s on 16 vCPUs (AMD EPYC).", "PBEsol states of a free atom in the DFT code (1 atoms): 11 s on 8 vCPUs (AMD EPYC).", "PBEsol single points for the adatom's vibrations in the DFT code, 2 runs (65 atoms): 294 to 298 s each on 16 vCPUs (AMD EPYC, Intel Xeon).", "r²SCAN+rVV10 single point of a clean slab, with the search for lower states, in the DFT code (64 atoms): 1,190 s on 16 vCPUs (Intel Xeon).", "r²SCAN+rVV10 states of a free atom in the DFT code (1 atoms): 31 s on 8 vCPUs (AMD EPYC).", "r²SCAN+rVV10 points that settle a minimum, and its search for lower states, in the DFT code, 2 runs (65 atoms): 1,232 to 3,152 s each on 16 vCPUs (AMD EPYC, Intel Xeon).", "r²SCAN+rVV10 points that settle a saddle, and its search for lower states, in the DFT code, 2 runs (65 atoms): 2,552 to 3,054 s each on 16 vCPUs (AMD EPYC 9755, Intel Xeon).", "RPBE relaxation of a bulk metal in the DFT code (1 atoms): 9 s on 8 vCPUs (AMD EPYC).", "RPBE relaxation of a clean slab, 2 runs (64 atoms): 286 to 1,716 s each on 16 vCPUs (Intel Xeon).", "RPBE single point of a clean slab, with the search for lower states, in the DFT code (64 atoms): 884 s on 16 vCPUs (Intel Xeon).", "RPBE states of a free atom in the DFT code (1 atoms): 11 s on 8 vCPUs (AMD EPYC).", "RPBE points that settle a minimum, and its search for lower states, in the DFT code, 2 runs (65 atoms): 1,055 to 1,246 s each on 16 vCPUs (AMD EPYC, Intel Xeon).", "RPBE points that settle a saddle, and its search for lower states, in the DFT code, 2 runs (65 atoms): 959 to 1,635 s each on 16 vCPUs (Intel Xeon)."]}